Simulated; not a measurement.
{"film": "amorphous Ga–Zn oxide (Ga:Zn = 1:5)", "defect": "one H in an oxygen vacancy", "method": "Plane-wave PAW DFT in VASP 6.6.1, with the potentials In_d, Ga_d_GW, Zn, O and H, at 450 eV, in a periodic amorphous cell of about 72 metal atoms, made self-consistent at the one k-point (¼, ¼, ¼). Each run begins with a rough one in PBEsol, which in a charged cell gives a BRMIX warning, as it starts from neutral atoms. Every run is a single point at a structure that r²SCAN relaxed in our DFT code, in a cell that a learned potential had quenched. A defect's structure is a minimum from a search about one site. It needn't be the lowest there, nor its charge the stable one. The cell has one defect for about 100 O, and a uniform background cancels any charge. Its O are matched to the perfect film's by the least movement, which also names any vacant site, and a distance from the defect is from the nearest of that site and its H. r²SCAN and LAK are meta-GGAs, and HSE06 is a screened hybrid. A quadrupole coupling, as NMR sees it, is C_Q = eQV_zz/h, where V_zz is the largest principal value in size of the electric field gradient at the nucleus, with the atoms at rest and no spin. η is that tensor's asymmetry, from 0 to 1, and near 1 the sign of C_Q means little. Q is 2.85783 for ²H, −25.58 for ¹⁷O, 772 for ¹¹⁵In, 107 for ⁷¹Ga and 122 for ⁶⁷Zn, in mb (Pyykkö, Mol. Phys. 116, 1328, 2018), the last good to 8%. The cores are frozen, so their polarisation is left out. The atoms described are any H, any hydroxyl's O, the nearest metal to any H on metal and, where electrons are trapped, the nearby metal or pair of metals whose spheres gain most s electrons in r²SCAN. Beside an H, those must also match the metals that hold the electrons in our DFT code. If that leaves no O or no metal, the most changed one is added, which is that within 4 Å whose 1s level the defect moves most, up or down. In, Ga and Zn count as bonded to O within 2.65, 2.35 and 2.5 Å, and to H within 2.45, 2.2 and 2.25, and H to O within 1.3. Sites with no such form, which can be most of them, give no value. Two sites that lead to one form count once, and a quantity is over those that have it in all its methods.", "film's_making": "The film is modelled by 7 cubic, periodic and stoichiometric cells of 150 atoms, with no surface and no hydrogen of their own. A learned potential cooled each from a melt, at 30 K/ps from 1,900 to 700 K, at no pressure. Most compositions were cooled more slowly, but those like this one then tend to crystallise. 1 more of this film's cells was dropped for beginning to crystallise. r²SCAN relaxed the cells to zero pressure, though a cube keeps a shear stress of about 1 GPa, and aged them: it put a vacancy (neutral, and +2) or a proton at each O, or a hydride beside each metal atom, relaxed, undid that and relaxed again, and kept any form that was over 0.04 eV lower with no O–O or metal–metal bond. A wider search can still find lower ones. A sputtered or ALD film isn't made so, and its structure may differ.", "known_errors": "Against PySCF's r²SCAN with all electrons in 11 small molecules, the gradients at In, Ga and Zn were on average 10 to 12% too small with the usual potentials, and 2 to 4% with semicore ones, which free the next s and p shells. With either they were about 4% too small at O, and 3% too large at H. In four cells of amorphous InGaZnO₄, semicore potentials raised In's by 10%, Ga's by 9% and Zn's by 4%. No value here is corrected for that. In five defects' cells with the usual potentials, a cutoff of 600 eV or four k-points moved an element's in r²SCAN by under 1% on average. No larger cell was tried, and no second code has repeated a film.", "lab_check": "Against seven measured couplings of Zn, Ga and O in crystalline oxides and hydroxides, r²SCAN's median miss was 20%, which misses our bar of 15%, LAK's 20% and HSE06's 18%. r²SCAN's were 20 to 26% too small at three Ga, 43% at the one Zn, and up to 17% too large at three O. With semicore potentials, which we tried afterwards, its median miss was 18%. We found none at In or H, or in a film.", "summary_of": "Quadrupole couplings", "density_g/cm³": 5.27, "cells": 7, "the size of ²H's C_Q at an H on metal at charge +1, in MHz": {"values": 22, "how_many_of_those_are_of_a_form_that": {"lies over another that a wider search found at its site": 2, "leaves a lasting rearrangement of the film": 3}, "mean": {"r²SCAN": 0.061, "LAK": 0.063, "HSE06": 0.063}, "standard_deviation": {"r²SCAN": 0.015, "LAK": 0.016, "HSE06": 0.016}, "least": {"r²SCAN": 0.036, "LAK": 0.037, "HSE06": 0.038}, "most": {"r²SCAN": 0.093, "LAK": 0.096, "HSE06": 0.095}, "mean_by_the_atom's_neighbours,_or_for_a_hydroxyl's_H_by_its_O's": {"GaZn (8 values)": {"r²SCAN": 0.073, "LAK": 0.076, "HSE06": 0.075}, "Zn2 (8 values)": {"r²SCAN": 0.059, "LAK": 0.061, "HSE06": 0.061}, "Zn3 (4 values)": {"r²SCAN": 0.044, "LAK": 0.045, "HSE06": 0.046}}}, "the size of ²H's C_Q at an H on metal at charge −1 (with two electrons trapped on metals), in MHz": {"values": 25, "how_many_of_those_are_of_a_form_that": {"is shallow in r²SCAN, and may ionise in a larger cell": 12, "lies over another that a wider search found at its site": 12, "is of a sort that in HSE06 is almost never as stable as charge +1, except in Ga-rich films with no In": 25, "relaxes to another structure in HSE06": 1}, "mean": {"r²SCAN": 0.054, "LAK": 0.056, "HSE06": 0.056}, "standard_deviation": {"r²SCAN": 0.017, "LAK": 0.018, "HSE06": 0.017}, "least": {"r²SCAN": 0.029, "LAK": 0.03, "HSE06": 0.031}, "most": {"r²SCAN": 0.095, "LAK": 0.099, "HSE06": 0.098}, "mean_by_the_atom's_neighbours,_or_for_a_hydroxyl's_H_by_its_O's": {"GaZn (5 values)": {"r²SCAN": 0.07, "LAK": 0.073, "HSE06": 0.072}, "Zn2 (12 values)": {"r²SCAN": 0.055, "LAK": 0.056, "HSE06": 0.057}, "Zn3 (6 values)": {"r²SCAN": 0.042, "LAK": 0.043, "HSE06": 0.044}}}, "the size of ¹⁷O's C_Q at the most changed O within 4 Å at charge +1, in MHz": {"values": 22, "how_many_of_those_are_of_a_form_that": {"lies over another that a wider search found at its site": 2, "leaves a lasting rearrangement of the film": 3}, "mean": {"r²SCAN": 3.93, "LAK": 3.68, "HSE06": 4.07}, "standard_deviation": {"r²SCAN": 1.26, "LAK": 1.17, "HSE06": 1.3}, "least": {"r²SCAN": 1.68, "LAK": 1.48, "HSE06": 1.77}, "most": {"r²SCAN": 6.14, "LAK": 5.75, "HSE06": 6.31}, "mean_by_the_atom's_neighbours,_or_for_a_hydroxyl's_H_by_its_O's": {"GaZn2 (7 values)": {"r²SCAN": 5.08, "LAK": 4.75, "HSE06": 5.25}, "GaZn3 (7 values)": {"r²SCAN": 2.85, "LAK": 2.68, "HSE06": 2.97}, "Zn3 (4 values)": {"r²SCAN": 4.45, "LAK": 4.11, "HSE06": 4.6}, "Zn4 (3 values)": {"r²SCAN": 2.68, "LAK": 2.58, "HSE06": 2.73}}}, "the size of ¹⁷O's C_Q at the most changed O within 4 Å at charge −1 (with two electrons trapped on metals), in MHz": {"values": 25, "how_many_of_those_are_of_a_form_that": {"is shallow in r²SCAN, and may ionise in a larger cell": 12, "lies over another that a wider search found at its site": 12, "is of a sort that in HSE06 is almost never as stable as charge +1, except in Ga-rich films with no In": 25, "relaxes to another structure in HSE06": 1}, "mean": {"r²SCAN": 3.1, "LAK": 2.92, "HSE06": 3.19}, "standard_deviation": {"r²SCAN": 1.2, "LAK": 1.1, "HSE06": 1.26}, "least": {"r²SCAN": 1.11, "LAK": 1.11, "HSE06": 1.09}, "most": {"r²SCAN": 5.5, "LAK": 5.13, "HSE06": 5.77}, "mean_by_the_atom's_neighbours,_or_for_a_hydroxyl's_H_by_its_O's": {"GaZn2 (3 values)": {"r²SCAN": 4.29, "LAK": 4.05, "HSE06": 4.41}, "GaZn3 (9 values)": {"r²SCAN": 2.75, "LAK": 2.62, "HSE06": 2.85}, "Zn4 (7 values)": {"r²SCAN": 2.01, "LAK": 1.91, "HSE06": 2.03}}}, "the size of ⁶⁷Zn's C_Q at a metal with a share of the trapped electrons at charge −1 (with two electrons trapped on metals), in MHz": {"values": 31, "how_many_of_those_are_of_a_form_that": {"is shallow in r²SCAN, and may ionise in a larger cell": 15, "lies over another that a wider search found at its site": 16, "is of a sort that in HSE06 is almost never as stable as charge +1, except in Ga-rich films with no In": 31, "relaxes to another structure in HSE06": 1}, "mean": {"r²SCAN": 23.1, "LAK": 23.8, "HSE06": 24.3}, "standard_deviation": {"r²SCAN": 11.0, "LAK": 11.0, "HSE06": 11.1}, "least": {"r²SCAN": 9.7, "LAK": 9.8, "HSE06": 10.1}, "most": {"r²SCAN": 50.8, "LAK": 51.1, "HSE06": 53.2}, "mean_by_the_atom's_neighbours,_or_for_a_hydroxyl's_H_by_its_O's": {"2 O and 1 H (6 values)": {"r²SCAN": 27.1, "LAK": 27.9, "HSE06": 28.5}, "3 O (19 values)": {"r²SCAN": 18.2, "LAK": 18.9, "HSE06": 19.2}}}, "the size of ⁶⁷Zn's C_Q at the nearest metal to an H on metal at charge +1, in MHz": {"values": 12, "how_many_of_those_are_of_a_form_that": {"lies over another that a wider search found at its site": 2, "leaves a lasting rearrangement of the film": 1}, "mean": {"r²SCAN": 18.7, "LAK": 19.1, "HSE06": 19.3}, "standard_deviation": {"r²SCAN": 7.3, "LAK": 7.5, "HSE06": 7.5}, "least": {"r²SCAN": 3.9, "LAK": 3.9, "HSE06": 4.1}, "most": {"r²SCAN": 32.1, "LAK": 32.7, "HSE06": 33.1}}, "the size of ⁶⁷Zn's C_Q at the nearest metal to an H on metal at charge −1 (with two electrons trapped on metals), in MHz": {"values": 19, "how_many_of_those_are_of_a_form_that": {"is shallow in r²SCAN, and may ionise in a larger cell": 9, "lies over another that a wider search found at its site": 9, "is of a sort that in HSE06 is almost never as stable as charge +1, except in Ga-rich films with no In": 19, "relaxes to another structure in HSE06": 1}, "mean": {"r²SCAN": 19.2, "LAK": 19.5, "HSE06": 19.8}, "standard_deviation": {"r²SCAN": 6.7, "LAK": 6.9, "HSE06": 6.9}, "least": {"r²SCAN": 10.8, "LAK": 10.8, "HSE06": 10.8}, "most": {"r²SCAN": 38.7, "LAK": 40.1, "HSE06": 39.5}, "mean_by_the_atom's_neighbours,_or_for_a_hydroxyl's_H_by_its_O's": {"3 O and 1 H (14 values)": {"r²SCAN": 18.8, "LAK": 19.1, "HSE06": 19.5}}}, "the size of ⁷¹Ga's C_Q at a metal with a share of the trapped electrons at charge −1 (with two electrons trapped on metals), in MHz": {"values": 14, "how_many_of_those_are_of_a_form_that": {"is shallow in r²SCAN, and may ionise in a larger cell": 5, "lies over another that a wider search found at its site": 6, "is of a sort that in HSE06 is almost never as stable as charge +1, except in Ga-rich films with no In": 14}, "mean": {"r²SCAN": 23.1, "LAK": 24.2, "HSE06": 24.2}, "standard_deviation": {"r²SCAN": 6.3, "LAK": 6.1, "HSE06": 6.4}, "least": {"r²SCAN": 12.1, "LAK": 12.9, "HSE06": 12.8}, "most": {"r²SCAN": 36.0, "LAK": 36.4, "HSE06": 36.9}}, "the size of ⁷¹Ga's C_Q at the nearest metal to an H on metal at charge +1, in MHz": {"values": 10, "how_many_of_those_are_of_a_form_that": {"leaves a lasting rearrangement of the film": 2}, "mean": {"r²SCAN": 13.0, "LAK": 12.9, "HSE06": 13.6}, "standard_deviation": {"r²SCAN": 7.2, "LAK": 7.2, "HSE06": 7.5}, "least": {"r²SCAN": 7.2, "LAK": 7.1, "HSE06": 7.6}, "most": {"r²SCAN": 29.0, "LAK": 29.0, "HSE06": 30.6}}, "the size of ⁷¹Ga's C_Q at the nearest metal to an H on metal at charge −1 (with two electrons trapped on metals), in MHz": {"values": 4, "how_many_of_those_are_of_a_form_that": {"lies over another that a wider search found at its site": 2, "is of a sort that in HSE06 is almost never as stable as charge +1, except in Ga-rich films with no In": 4, "is shallow in r²SCAN, and may ionise in a larger cell": 2}, "mean": {"r²SCAN": 15.2}, "standard_deviation": {"r²SCAN": 7.0, "LAK": 6.9, "HSE06": 7.1}, "least": {"r²SCAN": 9.1, "LAK": 9.1, "HSE06": 9.4}, "most": {"r²SCAN": 22.4, "LAK": 22.6, "HSE06": 22.8}}}